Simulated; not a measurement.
{"formula": "Ba2La2CoTe2O12", "space_group": "R-3", "property": "surface energy and band edges", "of": {"face": "(0 1 -1 2)", "termination": "LaO, with O at 0.57 Å beneath it as cut"}, "method": {"name": "r²SCAN+U (U = 2.3 eV on Co) on a slab", "program": "dft", "known_error": "Magnets with a gap are untested, and on ten faces of other crystals ionisation energies were on average 0.8 eV too low in r²SCAN and 0.4 eV off in HSE06, and up to 1.7 and 1.1 too low. No slab in those tests had a U."}, "notes": ["The slab was started in the crystal's magnetic order, and no other was tried at the face.", "The band edges are the crystal's own, and leave out the face's states in the gap.", "The moments are sizes, for each element's outermost atoms, however deep those lie. Each is within a sphere whose radius is about 0.4 of its atom's shortest bond, so a change in that bond at the face changes the value by that alone.", "The cut breaks 14.2 La–O (2.51 to 2.74 Å), 10.7 Ba–O (2.70 to 3.15 Å) and 3.6 Te–O (1.97 Å) bonds per nm², for the two new faces together.", "In the slab's middle, the orbitals that have a U started from the crystal's own filling. Near its faces they went on from a thinner slab's, which had started from that too. The free atoms were slightly shaken. The outer ions' other fillings weren't searched, and one may lie lower.", "The slab is bare and stoichiometric. A learned potential (PET-OMat) chose its cut and starting positions, from which r²SCAN+U relaxed it, with its middle held. A reconstruction may have been missed.", "The values leave out spin–orbit coupling.", "The remaining notes are on the crystal's structure and ground state.", "In our tests on oxides, the gap in r²SCAN with a U missed measured ones by 0.5 eV on average, and was about as often too wide as too narrow.", "r²SCAN+U can choose the wrong magnetic order, or give one to a crystal that really has none."], "caution": "Some of these results are doubtful; see the notes after them.", "structure": {"cell": {"a": 5.721, "c": 27.725}, "sites": [["Ba", "6c", 0, 0, 0.1367], ["La", "6c", 0, 0, 0.2894], ["Co", "3a", 0, 0, 0], ["Te", "6c", 0, 0, 0.4147], ["O", "18f", -0.0042, 0.4576, 0.8846], ["O", "18f", 0.0289, 0.5768, 0.2958]], "relaxed_in": "r²SCAN+U (U = 2.3 eV on Co)", "starting_structure": "a calculated one from the Open Quantum Materials Database", "slab": {"atoms": 190, "thickness_A": 23.3, "surface_cell": {"a": 9.81, "b": 11.44, "gamma": 90.0}}}, "values": {"surface_energy_J_per_m2": 1.27, "ionisation_energy_eV": 5.04, "electron_affinity_eV": 1.84, "gap_at_face_eV": 2.64, "filled_surface_states_above_valence_top_eV": 0.36, "empty_surface_states_below_conduction_bottom_eV": 0.19, "tensile_surface_stress_averaged_over_directions_N_per_m": 0.3, "outer_atoms_move_out_from_slab_middle_A": {"La": -0.19, "O": -0.25}, "moment_within_spheres_of_topmost_atoms_μB": {"Co": 2.5}, "their_moment_within_spheres_in_the_crystal_μB": {"Co": 2.62}}, "ground_state": {"method": "r²SCAN+U", "program": "dft", "energy_above_hull_meV_per_atom": 0, "magnetic_order": "antiferromagnetic"}, "notes_on_the_results": {"notes": ["Relaxing moves O atoms by up to 1.8 Å, so the values are of a face that has rearranged, and may no longer end as it was cut.", "A calculation of the band edges in HSE06 failed."]}, "run_times": {"this_property": ["The learned potential PET-OMat, first guess at the structure, which DFT may not use (38 atoms): 12 s on 4 vCPUs (AMD EPYC).", "The learned potential PET-OMat, screening and relaxations of candidate slabs, 5 runs: from 12 s (at most 96 atoms) to 12 min (at most 200 atoms, 7 faces) on 16 vCPUs (Intel Xeon), summing to 21 min.", "r²SCAN+U relaxation in a fixed cell, 10 runs (spin-polarised): from 2.1 min (38 atoms, 32 k-points, 5 steps) to 11 min (114 atoms, 6 k-points, cell with vacuum, 7 steps) on 16 vCPUs (AMD EPYC), summing to 55 min.", "r²SCAN+U relaxation in a fixed cell (190 atoms, 4 k-points, spin-polarised, cell with vacuum, 7 steps): 11 min on 32 vCPUs (AMD EPYC).", "r²SCAN+U single point, 15 runs (spin-polarised): from 22 s (38 atoms, 36 k-points) to 11 min (190 atoms, 6 k-points, cell with vacuum) on 16 vCPUs (AMD EPYC), summing to 43 min.", "r²SCAN+U single point with band energies, 6 runs (spin-polarised): from 12 s (38 atoms, 12 k-points, bands at 1 k-point) to 32 min (190 atoms, 6 k-points, bands at 14 k-points, cell with vacuum) on 16 vCPUs (AMD EPYC), summing to 66 min.", "HSE06 single point (38 atoms, 12 k-points, spin-polarised): 1.8 min on 16 vCPUs (AMD EPYC).", "HSE06 single point, 3 runs (76 atoms, spin-polarised, cell with vacuum): from 1.9 h to 3.4 h (both of those: 3 k-points) on 32 vCPUs (AMD EPYC), summing to 8.1 h.", "HSE06 single point, out of memory (114 atoms, 4 k-points, spin-polarised, cell with vacuum): 77 s on 16 vCPUs (AMD EPYC).", "Together these used 315 vCPU-hours.", "These runs were for 4 cuts of its faces together."]}}